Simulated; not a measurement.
{"formula": "Ag2CdSiTe4", "space_group": "I-42m", "property": "Seebeck coefficient against doping and temperature", "of": {"carriers": "holes"}, "method": {"name": "Boltzmann equation at a constant relaxation time, on r²SCAN's bands with spin–orbit coupling and without rVV10", "program": "The DFT code and BoltzTraP2 26.3.1", "known_error": "In our tests on 18 doped crystals with gaps under 1 eV in r²SCAN, it missed 76 measured coefficients by 24 μV/K in the median, and nine in ten by under 100."}, "notes": ["BoltzTraP2 interpolated the bands from 144 k-points that symmetry leaves distinct, and misses further points near the edges by about 1 meV.", "The undoped values hang on the gap, and the coefficient above all on the assumption that electrons and holes have the same relaxation time. At 300 and 600 K they hold only for a perfect crystal, since a real one's defects can outnumber so few carriers. At 300 K the coefficient can be tens of μV/K off, since the sums count no state over 18 kT from the Fermi level.", "Each mass is that of one parabolic band with as many holes and the same conductivity or Seebeck coefficient. Those are of the holes alone, and count the undoped crystal's own among them.", "The values without an axis are for grains of all orientations side by side.", "While one sign of carrier conducts, the coefficient depends on how the relaxation time changes with energy, and not on its length. The second set of values has scattering in proportion to the density of states, which in doped crystals missed measurements by more, nearly always falling short, and sometimes had the wrong sign.", "Doping only moves the Fermi level in the static crystal's bands, which is crude at 10²¹ per cm³. Phonon drag and polarons are left out, and whether the crystal can be so doped or so heated isn't calculated.", "The remaining notes are on the crystal's structure and ground state.", "r²SCAN+rVV10 puts Cu's and Ag's filled d levels too high, so such a compound's gap is typically 0.6 to 1.1 eV too narrow, and can close.", "With spin–orbit coupling a gap in r²SCAN+rVV10 is usually too narrow, so it needn't be nearer the real one than the gap without."], "caution": "Some of these results are doubtful; see the notes after them.", "structure": {"cell": {"a": 6.269, "c": 12.613}, "sites": [["Ag", "4d", 0, 0.5, 0.25], ["Cd", "2a", 0, 0, 0], ["Si", "2b", 0, 0, 0.5], ["Te", "8i", 0.2276, 0.2276, 0.3785]], "relaxed_in": "r²SCAN+rVV10", "starting_structure": "a calculated one, made by putting other elements into a structure from the Materials Project or the Crystallography Open Database and relaxing it with the learned potential PET-OMat"}, "values": {"net_doping_per_cm3": [1e+18, 1e+19, 1e+20, 1e+21], "seebeck_coefficient_microvolt_per_K": {"300 K": [388, 221, 109, 52], "600 K": [523, 360, 196, 92], "900 K": [-33, 408, 264, 122]}, "seebeck_coefficient_with_scattering_by_density_of_states_microvolt_per_K": {"300 K": [258, 96, 50, -3], "600 K": [181, 218, 91, 7], "900 K": [-299, 36, 134, 29]}, "seebeck_coefficient_by_axis_microvolt_per_K": {"a": {"300 K": [375, 212, 110, 57], "600 K": [520, 360, 201, 98], "900 K": [-46, 411, 271, 127]}, "c": {"300 K": [421, 243, 108, 37], "600 K": [528, 362, 187, 75], "900 K": [-3, 400, 248, 107]}}, "conductivity_over_relaxation_time_1e18_per_ohm_m_s": {"300 K": [0.06, 0.53, 4.4, 35], "600 K": [0.047, 0.45, 4.2, 33], "900 K": [0.15, 0.41, 3.8, 30]}, "conductivity_over_relaxation_time_by_axis_1e18_per_ohm_m_s": {"a": {"300 K": [0.064, 0.55, 4.3, 38], "600 K": [0.048, 0.45, 4.2, 36], "900 K": [0.16, 0.42, 3.9, 33]}, "c": {"300 K": [0.05, 0.49, 4.6, 30], "600 K": [0.046, 0.44, 4.2, 27], "900 K": [0.14, 0.39, 3.5, 25]}}, "undoped_seebeck_coefficient_microvolt_per_K": {"300 K": -561, "600 K": -304, "900 K": -208}, "undoped_seebeck_coefficient_with_scattering_by_density_of_states_microvolt_per_K": {"300 K": -821, "600 K": -426, "900 K": -284}, "undoped_seebeck_coefficient_by_axis_microvolt_per_K": {"a": {"300 K": -551, "600 K": -312, "900 K": -220}, "c": {"300 K": -586, "600 K": -283, "900 K": -180}}, "undoped_conductivity_over_relaxation_time_1e18_per_ohm_m_s": {"300 K": 4.6e-05, "600 K": 0.018, "900 K": 0.18}, "undoped_conductivity_over_relaxation_time_by_axis_1e18_per_ohm_m_s": {"a": {"300 K": 4.8e-05, "600 K": 0.019, "900 K": 0.2}, "c": {"300 K": 4.1e-05, "600 K": 0.017, "900 K": 0.16}}, "undoped_carriers_of_each_sign_per_cm3": {"300 K": 130000000000000.0, "600 K": 7.1e+16, "900 K": 1e+18}, "fermi_level_below_the_valence_band_top_eV": {"300 K": [-0.04, 0.03, 0.13, 0.35], "600 K": [-0.17, -0.05, 0.1, 0.33], "900 K": [-0.3, -0.15, 0.04, 0.3]}, "conductivity_mass_in_electron_masses": {"300 K": [0.47, 0.54, 0.64, 0.79], "600 K": [0.61, 0.63, 0.67, 0.85], "900 K": [0.72, 0.72, 0.75, 0.94]}, "seebeck_mass_in_electron_masses": {"300 K": [0.44, 0.53, 0.86, 1.7], "600 K": [0.79, 0.82, 1.0, 1.6], "900 K": [1.1, 1.1, 1.2, 1.5]}, "highest_power_factor_over_relaxation_time_1e10_W_per_m_K2_s": {"300 K": 9.4, "600 K": 28, "900 K": 45}, "doping_at_that_power_factor_per_cm3": {"300 K": 1e+21, "600 K": 1e+21, "900 K": 9e+20}, "seebeck_coefficient_at_that_power_factor_microvolt_per_K": {"300 K": 52, "600 K": 93, "900 K": 130}, "with_a_coefficient_of_at_least_100_microvolt_per_K": {"highest_power_factor_over_relaxation_time_1e10_W_per_m_K2_s": {"300 K": 5.4, "600 K": 27}, "doping_at_that_power_factor_per_cm3": {"300 K": 1e+20, "600 K": 8e+20}, "seebeck_coefficient_at_that_power_factor_microvolt_per_K": {"300 K": 101, "600 K": 100}}, "gap_of_these_bands_eV": 0.49}, "ground_state": {"method": "r²SCAN+rVV10", "program": "dft", "energy_above_hull_meV_per_atom": 13, "magnetic_order": "none"}, "notes_on_the_results": {"notes": ["The undoped crystal's own electrons and holes change the coefficient by 10 μV/K or more up to 10¹⁸ per cm³ at 600 K and up to 10¹⁹ at 900 K, and the second set's often at heavier doping and lower temperature too. Those values, of which some even have their sign reversed, hang on the gap, and on giving electrons and holes the same relaxation time. r²SCAN usually makes a gap too narrow. HSE06 gives these bands a gap of 0.90 eV.", "The bands have a gap of 0.49 eV, against a gap of 0.68 eV without spin–orbit coupling.", "Within 0.3 eV of their top, the valence bands have maxima at Γ (one valley), at Γ (one valley, 0.11 eV lower) and at the zone-boundary point k = (0.5, 0.5, 0) (2 valleys, 0.28 eV lower). Here k is in the reciprocal axes of the conventional cell. Valleys with a barrier of under 15 meV between them count as one.", "The highest power factor is sought among the dopings of 10¹⁷ to 10²¹ per cm³ that give the coefficient the carriers' own sign, and leave the Fermi level within 0.5 eV of the gap. At 300 K it is still rising at one of those limits. At 300 and 600 K its coefficient is under 100 μV/K in size, so the carriers' own conduction of heat would leave a poor thermoelectric."]}, "run_times": {"this_property": ["r²SCAN single point, 2 runs (8 atoms): 8 s (36 k-points) and 8 s (147 k-points) on 4 vCPUs (AMD EPYC).", "r²SCAN single point with band energies, 4 runs (8 atoms, 5×5×5 k-mesh): from 7 s (bands at 11 k-points) to 16 s (bands at 61 k-points) on 4 vCPUs, summing to 44 s.", "r²SCAN+SOC single point with band energies, 4 runs (8 atoms, 75 k-points): from 19 s (bands at 27 k-points) to 37 s (bands at 79 k-points) on 16 vCPUs (AMD EPYC), summing to 1.8 min.", "BoltzTraP2, band interpolation and Boltzmann transport (8 atoms, 10 bands, 144 irreducible k-points): 9 s on 4 vCPUs (AMD EPYC).", "BoltzTraP2, band interpolation and search for valleys (8 atoms, 10 bands, 144 irreducible k-points): 8 s on 4 vCPUs (AMD EPYC).", "Together these used 34 vCPU-minutes."]}}